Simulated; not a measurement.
{"formula": "KHoW2O8", "space_group": "C2/c", "property": "phonon spectrum", "method": {"name": "harmonic phonons by finite displacements in r²SCAN", "program": "Our DFT code for the forces and phonopy 4.13 for the interpolation, with our own scripts for the force constants and sums", "known_error": "In our tests of r²SCAN on insulators without moments, the highest optical frequency at Γ, without any longitudinal shift, was typically 1.3% from the measured one (91 crystals) and the entropy at 298 K 1.2% (62), with nine in ten within about 6 and 4%, but one soft polar mode was 30% too low."}, "notes": ["The force constants are from frozen waves at 6 distinct wavevectors, on a superlattice that is at least 14 Å across.", "The LO–TO splitting is from Born charges and ε∞ found by perturbation theory in our DFT code with r²SCAN.", "The optical frequencies at Γ are without the shift of the longitudinal modes.", "The sums over the modes are given whether or not the crystal survives to each temperature, and leave out anharmonicity and thermal expansion.", "The sums also lack the part of the 4f electrons that are held in the core.", "An instability between the calculated wavevectors could be missed, as could a weak one to a uniform strain.", "The Debye temperature is that of a Debye spectrum with the same mean frequency, and can lie far from the usual one, which rests on the sound waves.", "The dispersion's lines are in the reciprocal axes of the conventional cell, and run from Γ up to the wave that doubles the primitive cell. A point with * is interpolated, which is least sure for the lowest branches, and can make a real mode imaginary. At ζ = 0 the longitudinal modes have their shift for that direction.", "Wavevectors q are in the reciprocal axes of the conventional cell. After ≡ comes the shortest equivalent one.", "Our tests of these vibrations against measurement had no crystal with a partly filled 4f shell in the core.", "The values leave out spin–orbit coupling.", "The remaining notes are on the crystal's structure and ground state.", "Ho is calculated as trivalent, with its 4f electrons held in the core, so their moment and levels are left out. Its PAW file is pslibrary's, regenerated with an added f projector that was set by agreement with VASP.", "The gap in r²SCAN is usually too narrow, but the 4f levels that are left out, above all Pr's and Tb's, can really lie inside a wide gap, and make the real one narrower still.", "The ground state's values with spin–orbit coupling are our DFT code's without it, plus the changes that VASP finds in r²SCAN, since our DFT code can't add it with our PAW files that hold 4f electrons in the core."], "structure": {"cell": {"a": 10.626, "b": 10.318, "c": 7.532, "beta": 130.8}, "sites": [["K", "4e", 0, 0.2006, 0.25], ["Ho", "4e", 0, 0.7721, 0.25], ["W", "8f", 0.1971, 0.5005, 0.7362], ["O", "8f", 0.0235, 0.3914, 0.9701], ["O", "8f", 0.1252, 0.0816, 0.6883], ["O", "8f", 0.1916, 0.4238, 0.444], ["O", "8f", 0.2248, 0.1579, 0.1243]], "relaxed_in": "r²SCAN", "starting_structure": "a calculated one from the Materials Project"}, "values": {"has_imaginary_modes": false, "highest_frequency_cm-1": 950, "optical_frequencies_at_gamma_cm-1": [72, 87, 96, 100, 101, 108, 109, 111, 113, 119, 126, 129, 140, 149, 151, 151, 157, 167, 178, 178, 188, 193, 199, 215, 223, 232, 235, 260, 264, 281, 281, 284, 298, 299, 304, 318, 326, 345, 348, 350, 368, 372, 376, 398, 406, 416, 424, 432, 436, 447, 459, 526, 530, 607, 624, 681, 685, 733, 755, 763, 771, 773, 774, 811, 838, 884, 914, 928, 941], "highest_longitudinal_frequency_at_gamma_cm-1": 946, "frequencies_at_zone_boundary_cm-1": {"q = (1, 0, 0) ≡ (0, 1, 0)": [30, 55, 76, 79, 96, 96, 97, 103, 114, 116, 117, 128, 130, 137, 142, 144, 149, 152, 155, 163, 167, 174, 184, 185, 187, 194, 197, 212, 236, 243, 257, 260, 265, 293, 300, 306, 311, 311, 321, 321, 340, 349, 354, 376, 381, 383, 397, 401, 416, 428, 434, 434, 442, 449, 527, 531, 620, 632, 672, 713, 730, 739, 740, 760, 787, 809, 814, 885, 889, 933, 942, 946], "q = (1/2, 1/2, 0)": [51, 56, 60, 82, 87, 101, 101, 103, 105, 112, 119, 120, 123, 124, 135, 137, 146, 154, 157, 162, 173, 173, 181, 184, 192, 197, 202, 216, 240, 242, 250, 262, 273, 285, 296, 296, 306, 314, 318, 322, 326, 336, 361, 375, 381, 390, 404, 412, 414, 429, 435, 437, 439, 461, 528, 532, 614, 678, 684, 692, 740, 741, 762, 770, 787, 787, 818, 860, 909, 919, 931, 950], "q = (1/2, 1/2, 1/2)": [52, 54, 67, 82, 89, 93, 99, 102, 109, 111, 115, 122, 124, 128, 136, 136, 142, 145, 153, 157, 161, 176, 182, 190, 202, 217, 218, 221, 232, 233, 241, 254, 270, 272, 288, 298, 298, 311, 314, 340, 348, 355, 372, 376, 383, 390, 406, 409, 415, 420, 421, 428, 454, 457, 527, 529, 614, 617, 685, 690, 740, 756, 773, 773, 797, 798, 833, 878, 908, 921, 926, 937], "q = (1, 0, 1/2)": [69, 69, 85, 85, 87, 87, 97, 97, 110, 110, 115, 115, 123, 123, 134, 134, 149, 149, 152, 152, 171, 171, 198, 198, 206, 206, 213, 213, 225, 225, 260, 260, 275, 275, 291, 291, 303, 303, 325, 325, 336, 336, 376, 376, 398, 398, 406, 406, 421, 421, 431, 431, 456, 456, 533, 533, 611, 611, 683, 683, 744, 744, 778, 778, 794, 794, 852, 852, 914, 914, 942, 942], "q = (0, 0, 1/2)": [74, 74, 78, 78, 85, 85, 100, 100, 105, 105, 116, 116, 128, 128, 137, 137, 142, 142, 155, 155, 173, 173, 175, 175, 202, 202, 224, 224, 232, 232, 245, 245, 271, 271, 283, 283, 300, 300, 328, 328, 344, 344, 366, 366, 401, 401, 408, 408, 420, 420, 431, 431, 450, 450, 530, 530, 647, 647, 702, 702, 739, 739, 775, 775, 798, 798, 843, 843, 910, 910, 931, 931]}, "dispersion_cm-1": {"(ζ, 0, 0)": {"ζ = 0": [0, 0, 0, 72, 87, 96, 100, 101, 108, 109, 113, 116, 119, 126, 129, 149, 151, 151, 157, 163, 167, 178, 178, 188, 193, 199, 215, 223, 232, 235, 260, 266, 281, 281, 284, 298, 299, 305, 318, 326, 345, 350, 353, 368, 376, 392, 398, 406, 416, 432, 436, 447, 452, 459, 526, 530, 624, 681, 685, 697, 734, 755, 763, 771, 773, 797, 811, 838, 914, 928, 931, 941], "ζ = 1/2*": [46, 51, 65, 86, 87, 96, 99, 102, 105, 112, 114, 117, 125, 132, 134, 141, 149, 152, 158, 159, 167, 177, 178, 188, 190, 197, 205, 215, 237, 242, 256, 264, 269, 284, 299, 300, 306, 307, 321, 325, 330, 331, 360, 374, 384, 386, 408, 413, 416, 429, 433, 440, 448, 452, 530, 532, 626, 662, 678, 706, 736, 747, 748, 760, 792, 793, 818, 860, 904, 930, 932, 947], "ζ = 1": [30, 55, 76, 79, 96, 96, 97, 103, 114, 116, 117, 128, 130, 137, 142, 144, 149, 152, 155, 163, 167, 174, 184, 185, 187, 194, 197, 212, 236, 243, 257, 260, 265, 293, 300, 306, 311, 311, 321, 321, 340, 349, 354, 376, 381, 383, 397, 401, 416, 428, 434, 434, 442, 449, 527, 531, 620, 632, 672, 713, 730, 739, 740, 760, 787, 809, 814, 885, 889, 933, 942, 946]}, "(0, ζ, 0)": {"ζ = 0": [0, 0, 0, 72, 87, 96, 100, 101, 108, 109, 111, 113, 119, 126, 129, 140, 149, 151, 157, 162, 167, 178, 182, 188, 199, 215, 223, 223, 233, 235, 260, 264, 281, 281, 291, 298, 299, 304, 318, 330, 345, 348, 350, 369, 372, 376, 398, 406, 416, 424, 432, 436, 447, 495, 526, 530, 607, 674, 681, 685, 733, 755, 763, 773, 774, 804, 811, 876, 884, 914, 941, 946], "ζ = 1/2*": [28, 43, 73, 75, 83, 94, 96, 103, 105, 113, 122, 122, 124, 126, 134, 137, 148, 153, 160, 160, 169, 177, 178, 186, 197, 204, 211, 216, 233, 246, 253, 260, 278, 285, 296, 299, 299, 315, 316, 333, 340, 347, 354, 371, 376, 382, 396, 402, 415, 432, 432, 434, 442, 470, 527, 531, 616, 640, 678, 704, 735, 747, 754, 769, 776, 807, 812, 881, 887, 922, 941, 947], "ζ = 1": [30, 55, 76, 79, 96, 96, 97, 103, 114, 116, 117, 128, 130, 137, 142, 144, 149, 152, 155, 163, 167, 174, 184, 185, 187, 194, 197, 212, 236, 243, 257, 260, 265, 293, 300, 306, 311, 311, 321, 321, 340, 349, 354, 376, 381, 383, 397, 401, 416, 428, 434, 434, 442, 449, 527, 531, 620, 632, 672, 713, 730, 739, 740, 760, 787, 809, 814, 885, 889, 933, 942, 946]}, "(0, 0, ζ)": {"ζ = 0": [0, 0, 0, 72, 87, 96, 101, 101, 108, 110, 112, 113, 119, 126, 129, 146, 149, 151, 151, 161, 167, 178, 178, 190, 193, 199, 215, 223, 232, 235, 260, 281, 281, 281, 284, 298, 299, 306, 318, 326, 345, 349, 350, 368, 376, 398, 406, 410, 416, 431, 436, 440, 447, 459, 526, 530, 624, 669, 681, 685, 755, 761, 763, 771, 773, 811, 819, 838, 907, 914, 928, 941], "ζ = 1/4*": [43, 43, 70, 73, 82, 96, 99, 101, 106, 110, 110, 112, 115, 126, 136, 141, 142, 157, 157, 159, 165, 176, 183, 184, 187, 208, 217, 221, 231, 238, 252, 261, 276, 283, 284, 291, 298, 301, 320, 328, 341, 351, 356, 372, 382, 403, 404, 412, 420, 429, 431, 436, 448, 454, 529, 529, 631, 662, 688, 693, 738, 762, 766, 776, 783, 807, 828, 841, 906, 920, 922, 938], "ζ = 1/2": [74, 74, 78, 78, 85, 85, 100, 100, 105, 105, 116, 116, 128, 128, 137, 137, 142, 142, 155, 155, 173, 173, 175, 175, 202, 202, 224, 224, 232, 232, 245, 245, 271, 271, 283, 283, 300, 300, 328, 328, 344, 344, 366, 366, 401, 401, 408, 408, 420, 420, 431, 431, 450, 450, 530, 530, 647, 647, 702, 702, 739, 739, 775, 775, 798, 798, 843, 843, 910, 910, 931, 931]}}, "density_of_states": {"bin_width_cm-1": 50, "percent_of_modes": [1, 8, 15, 10, 8, 8, 7, 6, 10, 2, 3, 0, 2, 3, 3, 5, 3, 2, 5]}, "mean_frequency_cm-1": 368, "mean_frequency_by_element_cm-1": {"K": 127, "Ho": 135, "W": 203, "O": 468}, "debye_temperature_of_the_mean_frequency_K": 705, "widest_gap_cm-1": 70, "branch_groups": [{"branches": 54, "range_cm-1": [0, 495], "kinetic_energy_percent": {"O": 57, "W": 21, "Ho": 11, "K": 11}}, {"branches": 2, "range_cm-1": [526, 534], "kinetic_energy_percent": {"O": 100}}, {"branches": 4, "range_cm-1": [604, 721], "kinetic_energy_percent": {"O": 95}}, {"branches": 12, "range_cm-1": [730, 950], "kinetic_energy_percent": {"O": 94}}], "zero_point_energy_meV_per_atom": 68.4, "vibrational_free_energy_meV_per_atom": {"50 K": 68, "100 K": 66, "200 K": 55, "298 K": 37, "600 K": -54, "1000 K": -230}, "vibrational_entropy_J_per_K_mol_atoms": {"50 K": 1.7, "100 K": 6.0, "200 K": 14.4, "298 K": 21.2, "600 K": 35.9, "1000 K": 48.0}, "isochoric_heat_capacity_J_per_K_mol_atoms": {"50 K": 3.7, "100 K": 8.9, "200 K": 15.3, "298 K": 18.8, "600 K": 22.8, "1000 K": 24.1}, "isochoric_specific_heat_at_298_K_J_per_g_K": 0.322, "mean_on_site_force_constant_N_per_m": {"K": 40, "Ho": 220, "W": 825, "O": 262}, "rms_displacement_along_one_axis_at_298_K_Å": {"K": 0.119, "Ho": 0.07, "W": 0.064, "O": 0.089}, "rms_displacement_along_one_axis_at_0_K_Å": {"K": 0.06, "Ho": 0.031, "W": 0.027, "O": 0.057}, "rms_displacement_by_axis_at_298_K_Å": {"K": {"a": 0.126, "b": 0.117, "c": 0.127}, "Ho": {"a": 0.081, "b": 0.063, "c": 0.068}, "W": {"a": 0.068, "b": 0.065, "c": 0.065}, "O": {"a": 0.094, "b": 0.089, "c": 0.089}}}, "ground_state": {"method": "r²SCAN", "program": "our DFT code", "energy_above_hull_meV_per_atom": 0, "magnetic_order_without_4f_moments": "none"}, "notes_on_the_results": {"notes": ["The zone's boundary is listed only where a wave doubles the cell. The softest mode there has 52% of its kinetic energy on W, 31% on Ho and 17% on O, and moves the atoms mostly along a. O moves furthest."]}, "run_times": {"this_property": ["Our DFT code, r²SCAN single point (24 atoms, 4×4×4 k-mesh): 26 s on 4 vCPUs (AMD EPYC).", "Our DFT code, r²SCAN single point, 167 runs: from 10 s (24 atoms, 4×4×4 k-mesh) to 51 s (48 atoms, 32 k-points) on 16 vCPUs, summing to 78 min.", "Our DFT code, r²SCAN DFPT permittivity and Born charges with their ground state (24 atoms, 3×3×3 k-mesh, 4×4×4 k-mesh for the field's response in a reduced basis): 3.2 min on 16 vCPUs (AMD EPYC).", "phonopy, phonon spectrum and thermal properties from given force constants (24 atoms): 10 s on 4 vCPUs (Intel Xeon).", "phonopy, phonon density of states from given force constants (24 atoms): 5 s on 4 vCPUs (Intel Xeon).", "phonopy, phonon dispersion from given force constants (24 atoms): 1 s on 4 vCPUs (Intel Xeon).", "Together these used 22 vCPU-hours."]}}